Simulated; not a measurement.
{"material": "amorphous Ge₃₆Sn₅Te₅₉", "nominal_atomic_percent": {"Ge": 36.0, "Sn": 5.0, "Te": 59.0}, "how_its_cells_were_made": "A learned potential (a NEP) cooled 6 melts of about 100 atoms (starting temperature 1200 K) at 0.7 to 2.1 K/ps, under 0.3 GPa, and another, PET-MAD, annealed them. VASP, in r²SCAN+rVV10 without spin, then relaxed each glass's atoms and volume at 0 K. The melts were cooled under a load, which was chosen to bring six trial glasses near their measured densities. So fast a quench leaves more disorder than a real glass has, and the composition may really crystallise or unmix.", "remarks": ["Some of these results are doubtful; see the notes after them."], "cell": "Number 2 of 5. One cell's values scatter about the glass's.", "atoms_in_the_cell": {"Ge": 36, "Sn": 5, "Te": 59}, "structure": {"method": "A learned potential's quench, last relaxed in r²SCAN+rVV10 by our DFT code.", "cubic_cell_side_angstrom": 14.794, "positions_angstrom": {"Ge": [[9.04, 7.31, 6.38], [3.59, 8.65, 0.24], [0.83, 2.3, 12.24], [11.91, 10.57, 3.84], [5.74, 6.11, 7.74], [8.96, 10.08, 6.71], [8.14, 10.35, 2.3], [1.24, 11.22, 9.01], [5.3, 14.34, 5.19], [13.53, 13.63, 11.02], [7.44, 6.58, 0.33], [6.95, 11.97, 0.54], [9.63, 11.16, 10.11], [0.7, 10.48, 4.97], [12.64, 3.67, 2.86], [1.55, 7.64, 7.13], [11.53, 3.58, 7.13], [2.38, 3.84, 5.7], [2.83, 4.77, 9.49], [3.2, 0.5, 4.33], [7.33, 0.57, 13.6], [5.91, 6.02, 3.5], [2.58, 8.84, 11.32], [12.39, 0.16, 3.15], [13.72, 9.63, 11.84], [7.22, 12.93, 8.04], [7.22, 3.09, 13.49], [7.96, 9.11, 13.0], [6.09, 3.46, 4.76], [13.58, 5.24, 10.02], [9.74, 5.01, 9.98], [10.71, 13.52, 7.58], [4.25, 1.69, 11.87], [11.17, 11.29, 0.27], [14.6, 2.32, 5.49], [3.68, 11.85, 2.47]], "Sn": [[0.17, 6.85, 14.0], [3.84, 5.05, 13.57], [0.17, 11.79, 1.41], [11.01, 1.98, 14.34], [14.78, 6.88, 3.45]], "Te": [[14.54, 9.06, 9.42], [11.94, 0.93, 10.76], [2.87, 2.08, 14.06], [4.39, 11.49, 14.75], [10.17, 12.41, 2.57], [8.58, 5.68, 2.69], [8.9, 14.06, 9.67], [6.08, 4.06, 0.85], [9.53, 4.2, 13.37], [2.53, 10.83, 6.76], [9.78, 14.34, 13.37], [13.41, 3.5, 13.84], [9.56, 8.95, 0.38], [1.43, 5.26, 11.79], [4.86, 3.64, 7.26], [1.61, 0.42, 6.32], [13.96, 12.47, 4.19], [12.56, 5.41, 0.95], [7.33, 1.12, 4.86], [8.9, 4.38, 5.93], [12.23, 7.59, 12.56], [12.81, 5.19, 4.91], [3.65, 2.9, 3.41], [8.67, 12.77, 5.81], [12.22, 0.84, 5.83], [3.16, 11.47, 10.7], [1.01, 9.68, 13.54], [2.22, 6.12, 1.07], [0.44, 14.09, 12.99], [7.1, 10.39, 8.71], [14.47, 13.3, 8.62], [5.83, 3.74, 11.32], [2.14, 9.67, 2.9], [2.65, 6.44, 4.9], [13.66, 2.54, 9.15], [7.89, 11.81, 12.81], [5.72, 11.95, 4.12], [13.23, 13.92, 0.15], [11.27, 10.77, 7.96], [9.05, 2.93, 8.32], [2.37, 1.5, 10.11], [10.53, 2.12, 2.45], [5.85, 8.27, 1.81], [4.74, 7.96, 12.72], [11.57, 6.2, 8.32], [9.84, 7.92, 3.83], [11.98, 11.66, 11.89], [9.89, 8.44, 11.15], [6.37, 7.63, 5.66], [12.98, 9.59, 1.5], [2.37, 14.09, 2.18], [13.8, 8.64, 5.64], [14.58, 1.89, 2.71], [4.9, 14.09, 7.77], [7.54, 6.55, 9.6], [5.68, 14.34, 11.86], [6.78, 14.57, 1.19], [3.76, 7.41, 8.89], [0.57, 5.12, 7.94]]}}, "density": {"method": "The volume that VASP's r²SCAN+rVV10 gave after the learned potential's quench.", "known_error": "It was about 4% under the measured density in 32 chalcogenide glasses and films.", "g_per_cm3": 5.51}, "thermal_conductivity": {"method": "Calculated by the harmonic theory of Allen and Feldman, in r²SCAN+rVV10 without spin, by our plane-wave PAW DFT code. That relaxed the cell's atoms again at its volume, to 0.003 eV/Å, and found its force constants by perturbation theory, at 300 eV and Γ. They were interpolated to 4×4×4 wavevectors. The long-ranged forces of the Born charges are left out in this cell, where the filled and empty levels at that k-point, which may be a defect's, lie within 0.5 eV, and the levels there are smeared by 0.05 eV. A mode's diffusivity sums its couplings to the others by the heat flux, and we gave that sum's delta function a Gaussian's standard deviation of 0.29 meV, which is four spacings of the lower half of the modes. The modes have Bose–Einstein statistics, and the structure is frozen at every temperature. Anharmonicity, the long free paths of sound waves, any electrons' heat and a film's interfaces are left out.", "known_error": "It usually reads low, and it failed its check on changes. For about 35 chalcogenide glasses and films at room temperature, it gave a median of about 0.75 of the measured value, and 0.6 to 1.15 for eight in ten. Most bulk selenides read about 0.7, as did Ge₂Sb₂Te₅, the best-measured film, while one laboratory's films and two Te-rich glasses mostly read high. It followed the changes among bulk Ge–Ga–Se glasses, but among like tellurides it did worse than assuming none. Other temperatures are unchecked, and many such glasses soften or crystallise below 600 K.", "at_300_k_w_per_m_k": 0.147, "along_x_y_and_z_at_300_k_w_per_m_k": [0.158, 0.14, 0.143], "by_temperature_w_per_m_k": {"100 K": 0.138, "150 K": 0.144, "200 K": 0.146, "250 K": 0.147, "300 K": 0.147, "400 K": 0.148, "500 K": 0.148, "600 K": 0.148}}, "notes_on_the_results": {"remarks": ["1 of the 6 melts showed Bragg peaks at first, and ended amorphous only when cooled again, faster.", "1 of the 6 melts ended with crystallites or stacked layers, and is left out."]}, "run_times": ["r²SCAN+rVV10 relaxation, perturbation theory and Allen–Feldman sums in our DFT code (100 atoms): 2,349 s on 16 vCPUs (AMD EPYC)."]}